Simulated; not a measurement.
{"formula": "InNbO4", "space_group": "Pnc2", "property": "second-order optical susceptibility", "method": {"name": "r²SCAN perturbation theory to third order, for the electrons at low frequency with the ions held", "program": "The DFT code, with our own scripts for the figures over directions", "known_error": "In our tests on 17 crystals with gaps over 1.5 eV in r²SCAN, a main entry was typically 15% from the one measured with infrared light and at worst 3 times it, in NaNO₂, and small entries were far rougher."}, "notes": ["The response has local fields but no excitons, and keeps r²SCAN's own gap, which is about 3.9 eV on its k-mesh, though a mesh can miss the band edges.", "d is half of χ⁽²⁾, in Voigt's notation with x, y and z along a, b and c. Symmetry, and Kleinman's at low frequency, gives the entries that aren't listed, and all change sign in the inverted crystal.", "A powder's d is Kurtz and Perry's root mean square over orientations, which ignores phase matching. The largest d is a size, without its sign.", "A direction in square brackets is a lattice vector's.", "The remaining notes are on the crystal's structure and ground state.", "In a wide-gap oxide of Ti, V, Nb, Ta, Mo or W, the gap in r²SCAN is typically 0 to 15% below the measured edge of absorption, by our tests."], "caution": "The crystal's structure or ground state is in some doubt; see the notes after the results.", "structure": {"cell": {"a": 5.2, "b": 4.831, "c": 5.808}, "sites": [["In", "2a", 0, 0, 0], ["Nb", "2b", 0.5, 0, 0.3729], ["O", "4c", 0.1947, 0.2097, 0.2873], ["O", "4c", 0.3434, 0.7424, 0.5695]], "relaxed_in": "r²SCAN", "starting_structure": "a guess, made by putting other elements into a known structure and scaling its cell"}, "values": {"powder_d_pm_per_V": 3.49, "largest_d_with_pump_and_harmonic_polarised_alike_pm_per_V": 4.47, "light_polarised_for_that_d": "along [011]", "d_pm_per_V": {"d33": -3.86, "d32": -2.88, "d31": -2.48}, "refractive_indices_for_light_polarised": {"along a": 2.225, "along b": 2.244, "along c": 2.116}, "miller_ratio_pm_per_V": 0.063}, "ground_state": {"method": "r²SCAN", "program": "dft", "energy_above_hull_meV_per_atom": 24, "magnetic_order": "none"}, "notes_on_the_results": {"notes": ["Miller's ratio is the powder's d over the cube of the mean linear susceptibility. The run bounds its own numerical error at 0.01 pm/V in an entry of d.", "The remaining notes are on the crystal's structure and ground state.", "The crystal lies 24 meV per atom above another structure of this formula, a measured one (COD 1524100) in space group P2/c."]}, "run_times": {"this_property": ["r²SCAN DFPT Raman tensors and χ⁽²⁾ with their ground state (12 atoms, 36 k-points, 4×4×4 k-mesh for the density and further k-points of its own for the field's response): 70 s on 16 vCPUs (AMD EPYC)."]}}